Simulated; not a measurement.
{"formula": "GeO2", "space_group": "P4_2/mnm", "property": "a dopant's or impurity's charge states, levels and formation energy", "of": {"defect": "Sr on Ge's site"}, "series": ["Guests on Ge's site in GeO2 (P4_2/mnm)", "Sr on Ge's site in different crystals"], "results": {"r²SCAN": {"method": {"name": "r²SCAN supercell at one k-point, searched from several starting structures in PBEsol, corrected for its size, and set against HSE06's band edges, with the energies of the states that are stable or nearly so from a larger supercell of 234 atoms", "program": "VASP 6.6.1 for the supercells and the alignment of the band edges, and our DFT code for the host's permittivities, gap in HSE06 and competing phases, with our own scripts for the search, the relaxations and the size correction", "known_error": "As it's run here, against 16 measured levels of s and p elements on a site (12 in Si or Ge), this method was 0.09 eV off on average, or 7% of the gap (34% at worst), where guessing mid-gap is 31% off. That passed our mark. It gave no value for 2 more. The tests of the method as it's run here weren't blind: the calculation, and our rules for which values count, were refined after results on those cases had been seen, though nothing was fitted to them. Localised holes have come out as much as 0.8 eV too deep, which for Zn in Ga₂O₃ was 108% of the measured depth. Formation energies were checked only for 8 interstitial 3d metals in Si, and were 0.43 eV (16%) from measured ones on average, and mostly too low.", "formation_energies": "They are VASP's, all lowered by 0.43 eV, which is our DFT code's difference from it on single points at a charge of −2, each with its own elements. That is because VASP's PAW files here are lighter. The codes' difference can change with the guest's valence and bonds, so at another charge most of that shift may not apply."}, "values": {"host_band_gap_in_HSE06_eV": 3.76, "stable_charges": [0, -1, -2], "further_charges_may_be_stable": true, "transition_levels": [{"charges": "0/-1", "above_valence_band_eV": null, "below_conduction_band_eV": null}, {"charges": "-1/-2", "rests_on": "the carrier's orbital in the distorted cell without it, which avoids self-interaction", "above_valence_band_eV": 1.6, "below_conduction_band_eV": 2.16, "kind": "hole localised at the defect"}], "formation_energy_with_fermi_level_at_valence_band_top_eV": {"0": null, "-1": 9.26, "-2": 10.86}, "formation_energy_with_fermi_level_in_mid_gap_eV": 7.1, "growth_for_these_energies": {"favours_the_defect": "most", "chemical_potentials_from_elements_at_0_K_eV": {"Sr": -6.12, "Ge": -3.25}, "in_equilibrium_with": ["O₂ gas at 1000 K and 1 bar", "solid SrGe₄O₉ from the Materials Project"]}, "unpaired_electrons": {"-1": 1, "-2": 0}, "capture_of_a_carrier": {"charge_before": -1, "captures": "electron", "zero_phonon_line_eV": 2.16, "relaxation_energy_eV": 1.25, "mean_phonon_energy_meV": 69, "huang_rhys_factor": 18.3, "classical_barrier_to_nonradiative_capture_eV": 0.16, "emission_peak_if_radiative_eV": 0.9, "emission_width_at_300_K_eV": 0.74}}, "bader_charges": {"method": "Bader's partition of r²SCAN's density in our DFT code, on VASP's structures and spins, in units of e. They are usually much smaller than formal charges.", "by_the_cell's_charge": {"−2": {"guest": 1.56, "atom_that_it_replaces": 2.61, "nearest_neighbours": [{"element": "O", "count": 6, "mean_charge": -1.34, "in_the_perfect_crystal": -1.3}]}}}, "second_code": {"method": "Our DFT code repeated the stable states in r²SCAN as single points on VASP's structures and spins, with its own PAW files and its own energies of the elements. It then searched each for a lower electronic state, with the spin free and the atoms held. The structures, the band edges, any change in a larger supercell and any hydrogen-like estimate are taken from the first calculation, so those aren't checked. For a localised carrier only the closed shell at its structure was repeated, since its energy is taken from that.", "levels_above_valence_band": {"(−1/−2)": {"VASP_eV": 1.6, "dft_eV": 1.52, "difference_as_percent_of_the_gap": -2.1}}, "formation_energy_from_the_elements_in_mid_gap": {"dft_eV": 4.24, "difference_as_percent": -9.3}, "search_by_charge": {"−2": "It found no state more than 0.05 eV lower."}}}, "HSE06": {"method": {"name": "HSE06 supercell at one k-point, with the atoms relaxed from where r²SCAN left them after a search in PBEsol, and corrected for its size, with r²SCAN's changes of energy in a larger supercell of 234 atoms", "program": "Our DFT code, after the semilocal runs in VASP 6.6.1, with our own scripts for the search, the relaxations and the size correction", "known_error": "As it's run here, against 18 measured levels of s and p elements on a site (13 in Si or Ge), this method was 0.08 eV off on average, or 9% of the gap (36% at worst), and mostly too high, where guessing mid-gap is 32% off. That passed our mark. The tests of the method as it's run here weren't blind: the calculation, and our rules for which values count, were refined after results on those cases had been seen, though nothing was fitted to them. It usually binds a localised hole less deeply than the study in r²SCAN does."}, "values": {"host_band_gap_eV": 3.78, "stable_charges": [0, -1, -2], "further_charges_may_be_stable": true, "transition_levels": [{"charges": "0/-1", "above_valence_band_eV": 0.98, "below_conduction_band_eV": 2.79}, {"charges": "-1/-2", "above_valence_band_eV": 1.06, "below_conduction_band_eV": 2.72}], "capture_of_a_carrier": {"charge_before": -1, "captures": "electron", "zero_phonon_line_eV": 2.72, "relaxation_energy_eV": 1.51, "mean_phonon_energy_meV": 69, "huang_rhys_factor": 22.1, "classical_barrier_to_nonradiative_capture_eV": 0.24, "emission_peak_if_radiative_eV": 1.21, "emission_width_at_300_K_eV": 0.81}}}, "DD-RSH-CAM": {"method": {"name": "DD-RSH-CAM supercell at one k-point, with the atoms relaxed from where r²SCAN left them after a search in PBEsol, and corrected for its size, with r²SCAN's changes of energy in a larger supercell of 234 atoms", "program": "Our DFT code, after the semilocal runs in VASP 6.6.1, with our own scripts for the search, the relaxations and the size correction", "known_error": "As it's run here, against 16 measured levels of s and p elements on a site (13 in Si or Ge), this method was 0.10 eV off on average, or 10% of the gap (42% at worst), and mostly too high, where guessing mid-gap is 31% off. That passed our mark. It gave no value for 2 more. The tests of the method as it's run here weren't blind: the calculation, and our rules for which values count, were refined after results on those cases had been seen, though nothing was fitted to them. Localised holes have come out over 1 eV too deep, which for Li in MgO is over 150% of the measured depth."}, "values": {"host_band_gap_eV": 5.19, "stable_charges": [0, -1, -2], "further_charges_may_be_stable": true, "transition_levels": [{"charges": "0/-1", "above_valence_band_eV": 2.01, "below_conduction_band_eV": 3.18}, {"charges": "-1/-2", "above_valence_band_eV": 2.08, "below_conduction_band_eV": 3.11}], "capture_of_a_carrier": {"charge_before": -1, "captures": "electron", "zero_phonon_line_eV": 3.11, "relaxation_energy_eV": 1.49, "mean_phonon_energy_meV": 66, "huang_rhys_factor": 22.7, "classical_barrier_to_nonradiative_capture_eV": 0.44, "emission_peak_if_radiative_eV": 1.62, "emission_width_at_300_K_eV": 0.8}}}}, "formation_energy_from_the_elements_in_mid_gap": {"about": "The guest comes from its element at 0 K, and any atom that it replaces returns to its own, so no compound limits their chemical potentials. The Fermi level is in the middle of HSE06's gap, and each method has its own lowest charge there. The elements have r²SCAN's structures and magnetic orders in each method, but for weak moments and moves worth under 0.05 eV, and any change that r²SCAN found in a larger supercell is added in each. Unless it's noted otherwise, the r²SCAN and rev-vdW-DF2 values are VASP's, shifted by our DFT code's difference from it on single points in r²SCAN. The HSE06 value comes from the same code and supercells as its levels, with no dispersion forces. The rev-vdW-DF2 value comes from single points in VASP on r²SCAN's structures and spins, at each charge within 0.5 eV of the lowest in r²SCAN. HSE06's and rev-vdW-DF2's formation energies haven't been checked against measurements. The shift of VASP's values is 0.43 eV downwards.", "r²SCAN": {"program": "VASP, shifted towards our DFT code", "charge": -2, "energy_eV": 4.24}, "HSE06": {"program": "our DFT code", "charge": -2, "energy_eV": 4.13, "by_charge_with_fermi_level_at_valence_band_top_eV": {"0": 5.87, "−1": 6.85, "−2": 7.91}}, "rev-vdW-DF2": {"program": "VASP, shifted towards our DFT code", "charge": -2, "energy_eV": 4.49}, "agreement": {"on_the_sign": "they agree", "spread_eV": 0.36, "spread_as_percent_of_the_mean_size": 8}}, "explaining_quantities": {"about": "These are for the first supercell, and the charges that came out stable, except those whose energy is only an estimate. Each functional relaxes from the last one's structure, and stops once it's predicted to gain under 8 meV more (16 in r²SCAN, after its first step), so distances may be a few hundredths of an Å off its own minimum, or still the last one's. One k-point can split bonds that should be equal, by as much as 6% for a soft centre in a narrow gap, and so a splitting of that size doesn't show a real distortion. A guest's move off its site may be false too. Orbitals are Kohn–Sham ones at the supercell's one k-point, which misses the band edges, and count from that functional's own valence-band top with no correction for the cell's charge, so they aren't transition levels. The nearest atoms needn't all be bonded.", "host_band_edges_on_r²SCAN's_structure_with_the_mean_potentials_aligned": {"r²SCAN": {"valence_band_top_eV": 0.0, "conduction_band_bottom_eV": 2.48}, "HSE06": {"valence_band_top_eV": -0.94, "conduction_band_bottom_eV": 2.82}}, "host_static_permittivity_in_r²SCAN_principal_values": [10.5, 14.3, 14.3], "r²SCAN": {"moments_and_shares": "within VASP's atomic spheres", "nearest_atoms_of_the_replaced_atom_Å": {"O": [1.88, 1.88, 1.88, 1.88, 1.9, 1.9]}, "by_charge": {"-1": {"nearest_atoms_Å": {"O": [2.15, 2.17, 2.17, 2.2, 2.29, 2.33]}, "guest_off_its_site_Å": 0.45, "largest_move_of_a_host_atom_Å": 0.64, "percent_of_the_trapped_carrier_on_the_guest": 9}, "-2": {"nearest_atoms_Å": {"O": [2.16, 2.17, 2.19, 2.2, 2.33, 2.33]}, "guest_off_its_site_Å": 0.4, "largest_move_of_a_host_atom_Å": 0.52, "the_cell's_moment_μB": 0, "highest_filled_orbital": {"eV": 0.13, "percent_on_the_guest": 9}, "lowest_empty_orbital": {"eV": 3.68, "percent_on_the_guest": 0}}}}, "HSE06": {"moments_and_shares": "Hirshfeld's and Voronoi's, in our DFT code", "nearest_atoms_of_the_replaced_atom_Å": {"O": [1.88, 1.88, 1.88, 1.88, 1.91, 1.91]}, "by_charge": {"0": {"nearest_atoms_Å": {"O": [2.17, 2.2, 2.21, 2.22, 2.3, 2.31]}, "guest_off_its_site_Å": 0.44, "largest_move_of_a_host_atom_Å": 0.61, "the_cell's_moment_μB": 2, "moment_on_the_guest_μB": 0.07, "highest_filled_orbital": {"eV": -0.11, "percent_on_the_guest": 0}, "lowest_empty_orbital": {"eV": 1.92, "percent_on_the_guest": 3}}, "-1": {"nearest_atoms_Å": {"O": [2.16, 2.19, 2.19, 2.22, 2.29, 2.34]}, "guest_off_its_site_Å": 0.41, "largest_move_of_a_host_atom_Å": 0.65, "the_cell's_moment_μB": 1, "moment_on_the_guest_μB": 0.04, "highest_filled_orbital": {"eV": -0.03, "percent_on_the_guest": 0}, "lowest_empty_orbital": {"eV": 2.19, "percent_on_the_guest": 4}}, "-2": {"nearest_atoms_Å": {"O": [2.17, 2.17, 2.18, 2.2, 2.29, 2.29]}, "guest_off_its_site_Å": 0.27, "largest_move_of_a_host_atom_Å": 0.47, "the_cell's_moment_μB": 0, "highest_filled_orbital": {"eV": 0.05, "percent_on_the_guest": 7}, "lowest_empty_orbital": {"eV": 5.02, "percent_on_the_guest": 0}}}}, "DD-RSH-CAM": {"moments_and_shares": "Hirshfeld's and Voronoi's, in our DFT code", "nearest_atoms_of_the_replaced_atom_Å": {"O": [1.87, 1.87, 1.87, 1.87, 1.92, 1.92]}, "by_charge": {"0": {"nearest_atoms_Å": {"O": [2.19, 2.21, 2.21, 2.22, 2.28, 2.28]}, "guest_off_its_site_Å": 0.34, "largest_move_of_a_host_atom_Å": 0.56, "the_cell's_moment_μB": 2, "moment_on_the_guest_μB": 0.08, "highest_filled_orbital": {"eV": -0.1, "percent_on_the_guest": 0}, "lowest_empty_orbital": {"eV": 3.95, "percent_on_the_guest": 5}}, "-1": {"nearest_atoms_Å": {"O": [2.17, 2.18, 2.2, 2.22, 2.28, 2.3]}, "guest_off_its_site_Å": 0.31, "largest_move_of_a_host_atom_Å": 0.58, "the_cell's_moment_μB": 1, "moment_on_the_guest_μB": 0.05, "highest_filled_orbital": {"eV": -0.01, "percent_on_the_guest": 0}, "lowest_empty_orbital": {"eV": 4.09, "percent_on_the_guest": 6}}, "-2": {"nearest_atoms_Å": {"O": [2.18, 2.18, 2.19, 2.2, 2.27, 2.28]}, "guest_off_its_site_Å": 0.2, "largest_move_of_a_host_atom_Å": 0.44, "the_cell's_moment_μB": 0, "highest_filled_orbital": {"eV": 0.07, "percent_on_the_guest": 7}, "lowest_empty_orbital": {"eV": 6.55, "percent_on_the_guest": 0}}}}}, "structure": {"host": {"relaxed_in": "r²SCAN", "relaxed_by": "our DFT code", "cell": {"a": 4.412, "c": 2.87}, "sites": [["Ge", "2a", 0, 0, 0], ["O", "4f", 0.3061, 0.3061, 0]], "starting_structure": "a measured one from the Crystallography Open Database"}, "defect_in_r²SCAN": {"supercell_vectors_Å": [[0.0, 8.823, -5.74], [8.823, 0.0, -5.74], [-8.823, 0.0, -5.74]], "the_16_nearest_atoms_from_the_guest_by_charge_Å": {"-1": [["O", -0.61, 0.77, 1.91], ["O", -1.07, -1.88, 0.09], ["O", -0.49, 1.0, -1.86], ["O", 1.88, 1.16, 0.06], ["O", 1.24, -1.15, -1.55], ["O", 1.22, -1.14, 1.63], ["O", -2.61, 1.02, 0.06], ["O", -0.99, 2.76, 0.07], ["Ge", 0.43, -0.3, -2.91], ["Ge", 0.37, -0.28, 2.96], ["Ge", -1.99, 2.03, -1.37], ["Ge", -1.89, 1.99, 1.57], ["O", -1.01, -1.59, -2.79], ["Ge", -1.89, -2.55, -1.36], ["O", 1.77, 1.07, -2.84], ["Ge", -1.89, -2.55, 1.52]], "-2": [["O", -0.68, 0.78, 1.9], ["O", -0.68, 0.79, -1.9], ["O", -1.16, -1.85, 0.0], ["O", 1.87, 1.16, 0.0], ["O", 1.19, -1.18, 1.62], ["O", 1.19, -1.18, -1.62], ["O", -2.69, 1.04, 0.0], ["O", -1.03, 2.74, 0.0], ["Ge", 0.31, -0.29, 2.92], ["Ge", 0.31, -0.29, -2.92], ["Ge", -1.95, 1.98, 1.49], ["Ge", -1.95, 1.98, -1.5], ["O", -1.07, -1.65, 2.88], ["O", -1.07, -1.65, -2.89], ["Ge", -1.94, -2.54, 1.44], ["Ge", -1.94, -2.54, -1.45]]}}}, "notes": {"on all the methods": ["Charges from 0 to −2 were calculated, in a supercell of 96 atoms whose images lie 10.5 Å apart. There, at one mean-value k-point, away from Γ, VASP relaxed 20 defect structures with PBEsol, and then, with r²SCAN, the best at each charge that the defect held. A relaxation stops, often at its first step in the second functional, once it is predicted to gain under 4 meV more in the first or 8 meV in the second (16 after its first step), and that gain is counted. One that runs out of steps may have up to 50 meV left. The size correction (after Kumagai and Oba) uses a static permittivity of 10.5 to 14.3 by axis. Of the structures in PBEsol, 4 began from random distortions, at a charge of −2. Where PBEsol left other forms near the best there, the lowest few were relaxed in r²SCAN too. Last, one in PBEsol began from the best structure of a nearby charge. That stage found no clearly lower state that is counted.", "Only the nearest neighbours are listed, so longer bonds may be left out.", "Every value leaves out spin–orbit coupling, which in r²SCAN hardly changes the host's gap.", "The host was relaxed with its symmetry kept. On a coarser k-mesh that both codes took, VASP's gap with the supercell's PAW files differs from our DFT code's in HSE06 by −0.042 eV (−1.1%), and in DD-RSH-CAM by −0.134 eV (−2.6%). The conduction-band bottom is set by our DFT code's gap, so depths below it from VASP's cells would change by as much against VASP's own.", "DD-RSH-CAM's share of exact exchange comes from the electronic permittivity in r²SCAN, and wasn't made self-consistent. Fitted to the screening in the random-phase approximation on r²SCAN's bands, its inverse range is 1.53 Å⁻¹.", "The search can still miss a lower structure. In 91 settled defects of a random sample, twelve further random starting structures at each charge that they held lowered the least energy at some Fermi level by over 0.1 eV in 11, in r²SCAN's first supercell. The median of those falls was 0.4 eV (17% of the gap), and the largest 1.9 eV. Counting unstable charges too, 27 of 424 states fell by over 0.1 eV. This record's values include no such further random structures.", "To scale any error here, 0.1 eV is 2.7% of this crystal's gap in HSE06. The tests and other runs of ours that the methods' notes cite mostly used earlier builds of the programs."], "on r²SCAN": ["Aligned by the mean electrostatic potential, HSE06's valence-band top lies 0.94 eV below r²SCAN's, and its conduction-band bottom 0.34 eV above r²SCAN's, whose gap is 2.48 eV with the supercell's settings. Unless it is said below, a deep level stays put while those edges move, so its depth changes by that edge's shift.", "With r²SCAN, VASP also relaxed the states that are stable or nearly so in a larger supercell, of 234 atoms whose images lie 13.5 Å apart, and corrected them likewise. That changed their energies by −0.17 eV at −1 with the hole trapped and −0.28 eV at −2. The results include those changes, while the structures are the first cell's. Any other charge takes the change of the nearest one that was repeated without a trapped carrier. Counting from the valence-band top, the first cell alone gave (0/−1) not settled; (−1/−2) at 1.71 eV. A still larger cell might move (−1/−2) and the formation energy by up to as much again, either way.", "The level (0/−1) isn't given: a further hole may well be held like the one before it, but this method can't show how deeply. At the level (−1/−2) the hole is localised on a pair of O that were 2.43 Å apart. Its energy is taken from the orbital that it empties, in the distorted cell with that orbital filled, since r²SCAN would spread it out, and moves with the valence-band top from r²SCAN to HSE06. It isn't known whether the defect can turn positive.", "At a charge of −2, it has 6 O at 2.16 to 2.33 Å, where Ge had 6 O at 1.88 to 1.91 Å, and lies 0.4 Å off the site. At a charge of −1 the defect has the localised hole. It is shared by two O, which close from 2.43 to 2.14 Å and hold 54% and 28% of its orbital.", "At a charge of −1 the defect can capture an electron from the conduction-band bottom, which frees 2.16 eV. The atoms then move, by 2.3 amu^½ Å in mass-weighted distance, and give 1.25 eV to phonons, so the emission peaks at 0.90 eV. That relaxation includes its change of −0.12 eV from the first supercell to the larger one in r²SCAN, since that cell changed the two charges' energies unequally. Of the first supercell's 1.37 eV, 0.36 eV is the correction for the cell's size, mostly for the ions' polarisation beyond it. The motion and its forces are only those within the cell. By the forces that set off that motion, the phonons' mean energy is 69 meV, and so the Huang–Rhys factor is 18. That makes the band 0.69 eV wide at half its height in the cold, and 0.74 eV at 300 K. The two states' parabolas cross 0.16 eV up, which is the classical barrier to capture without light. Any error in HSE06's gap passes into these energies. Stiff modes rule the phonons' mean energy, so the Huang–Rhys factor is a lower bound. In our tests of an earlier version of this method in GaN, emission peaks were 0.15 to 0.9 eV too low, or 4 to 26% of its gap.", "These further numbers aren't settled. A state at a charge of 0 isn't counted, since this method can't put a further, loosely held hole on the same footing as the trapped first one. If it is counted, then by r²SCAN's own states, at 0, −1 and −2, without the trapped one, (0/−1) lies 0.09 eV inside the valence band. A carrier in a wide orbital is counted from its band edge there, and moves with it from r²SCAN to HSE06. The energy of so spread a hole depends on the cell. At its one k-point, the perfect crystal's highest filled level lies 0.18 eV below the valence-band top.", "These numbers aren't settled, and are only for information. With the Fermi level at the valence-band top, the formation energy came out at 9.16 eV or less at a charge of 0. A bound isn't a run's energy, but that of the next charge with a weakly bound carrier added.", "O₂ is taken as no richer than at 1000 K and 1 bar, and all else is at 0 K.", "The supercell's shape and volume were held, and the strain around this Sr reaches its images, so the formation energies may be too high or too low.", "HSE06 often makes so wide a gap too narrow, by a few tenths of an eV or, in the widest, by over 2 eV, so levels may lie further from one edge or both than is given, and one just inside the true gap may be missed. The edges' error also passes into the formation energies of charged states, and of those with a shallow or localised carrier.", "The chemical potentials rest on energies at 0 K in r²SCAN, by our DFT code, of the elements, the host and any competing phases, each relaxed within its symmetry and searched for lower magnetic states in small cells. Those phases were picked from lists of known and predicted crystals by earlier calculations and learned potentials' estimates, so one may have been missed. Unmeasured cells that seem to be only the host with a little of the guest weren't counted."], "on HSE06": ["Our DFT code then relaxed the perfect cell and five of the defect's structures in HSE06, on the same lattice. The perfect cell's atoms moved by up to 0.01 Å, which gained 0.04 eV, and the defect's structures were given the same moves beforehand. The valence-band top and the gap of 3.78 eV are HSE06's by our DFT code for the crystal's own cell, whose atoms were relaxed likewise, but on a k-mesh and with its symmetry kept. That widened the gap by 0.02 eV.", "At each structure's end our DFT code searched for a lower electronic state, with the net spin free. The atoms were held in that search, so it can miss a state that is lower only once they have moved. For the states that count it found none more than 0.03 eV lower.", "With r²SCAN, VASP also relaxed the states that are stable or nearly so in a larger supercell, of 234 atoms whose images lie 13.5 Å apart, and corrected them likewise. That changed their energies by −0.17 eV at −1 and −0.28 eV at −2. HSE06 wasn't run in that cell, and its energies at those charges are given the same changes. A still larger cell might move a level by up to as much again, either way. Any other charge takes the change of the nearest one that was repeated without a trapped carrier. Where its own hole is spread and not trapped, that state takes the change of the one without it.", "As the Fermi level rises through the gap, the defect's charge goes from 0 to −1, then −2. (0/−1) lies 0.98 eV above the valence-band top and 2.79 eV below the conduction-band bottom. (−1/−2) lies 1.06 eV above the valence-band top and 2.72 eV below the conduction-band bottom. No positive state was found to be stable in the gap.", "Counting from the valence-band top, the study from r²SCAN's energies, in HSE06's gap of 3.76 eV on r²SCAN's structure, has (0/−1) not settled; (−1/−2) at 1.60 eV. That study's energy at a charge of −1 isn't plain r²SCAN's, whose self-interaction tends to spread a carrier. The trapped hole's energy is taken from its orbital, as calculated in the same structure without that carrier.", "At a charge of −2, it has 6 O at 2.17 to 2.29 Å, where Ge had 6 O at 1.87 to 1.92 Å, and lies 0.3 Å off the site. At a charge of −1, with one unpaired electron and 87% of the atoms' spin on two O, it has 6 O at 2.16 to 2.34 Å, where Ge had 6 O at 1.87 to 1.92 Å, and lies 0.4 Å off the site. At a charge of 0, with two unpaired electrons and 87% of the atoms' spin on four O, it has 6 O at 2.17 to 2.31 Å, where Ge had 6 O at 1.87 to 1.92 Å, and lies 0.4 Å off the site.", "The defect's own relaxation in HSE06 gained 0.98 eV at 0, 0.07 eV at −1 and 0.08 eV at −2. With self-interaction taken out, the study in r²SCAN traps a hole 1.60 eV from the valence-band top, at a charge of −1. Methods can differ by half an eV or more on such a carrier, even on one structure.", "At a charge of −1 the defect can capture an electron from the conduction-band bottom, which frees 2.72 eV. The atoms then move, by 2.8 amu^½ Å in mass-weighted distance, and give 1.51 eV to phonons, so the emission peaks at 1.21 eV. That relaxation includes its change of −0.12 eV from the first supercell to the larger one in r²SCAN, since that cell changed the two charges' energies unequally. Of the first supercell's 1.63 eV, 0.33 eV is the correction for the cell's size, mostly for the ions' polarisation beyond it. The motion and its forces are only those within the cell. By the forces that set off that motion, the phonons' mean energy is 69 meV, and so the Huang–Rhys factor is 22. That makes the band 0.76 eV wide at half its height in the cold, and 0.81 eV at 300 K. The two states' parabolas cross 0.24 eV up, which is the classical barrier to capture without light. Any error in HSE06's gap passes into these energies. Stiff modes rule the phonons' mean energy, so the Huang–Rhys factor is a lower bound. This hybrid's light, as it's calculated here, wasn't checked against measurement.", "No run was made at a positive charge, since the search stops where PBEsol shows no level of the defect's own for more holes, so such a state isn't ruled out.", "The charge −1 is stable by only 0.04 eV, which is within this method's error, so it may not be stable at all. HSE06 often makes so wide a gap too narrow, by a few tenths of an eV or, in the widest, by over 2 eV, so levels may lie further from one edge or both than is given, and one just inside the true gap may be missed.", "The search can miss holes that are trapped on separate anions, and the hybrid was given a further start for them only where its notes say so, on one choice of atoms. So a state with several holes may lie lower than any here, by some tenths of an eV or more, which would move or add levels on the valence band's side."], "on DD-RSH-CAM": ["Our DFT code then relaxed the perfect cell and five of the defect's structures in DD-RSH-CAM, on the same lattice. The perfect cell's atoms moved by up to 0.01 Å, which gained 0.12 eV, and the defect's structures were given the same moves beforehand. The valence-band top and the gap of 5.19 eV are DD-RSH-CAM's by our DFT code for the crystal's own cell, whose atoms were relaxed likewise, but on a k-mesh and with its symmetry kept. That widened the gap by 0.04 eV. DD-RSH-CAM's share of exact exchange falls from 100% at short range to 25% at long range, which is the inverse of the crystal's electronic permittivity, and is half way between at 0.3 Å.", "At each structure's end our DFT code searched for a lower electronic state, with the net spin free. The atoms were held in that search, so it can miss a state that is lower only once they have moved. For the states that count it found none more than 0.03 eV lower.", "With r²SCAN, VASP also relaxed the states that are stable or nearly so in a larger supercell, of 234 atoms whose images lie 13.5 Å apart, and corrected them likewise. That changed their energies by −0.17 eV at −1 and −0.28 eV at −2. DD-RSH-CAM wasn't run in that cell, and its energies at those charges are given the same changes. A still larger cell might move a level by up to as much again, either way. Any other charge takes the change of the nearest one that was repeated without a trapped carrier. Where its own hole is spread and not trapped, that state takes the change of the one without it.", "As the Fermi level rises through the gap, the defect's charge goes from 0 to −1, then −2. (0/−1) lies 2.01 eV above the valence-band top and 3.18 eV below the conduction-band bottom. (−1/−2) lies 2.08 eV above the valence-band top and 3.11 eV below the conduction-band bottom. No positive state was found to be stable in the gap.", "Counting from the valence-band top, the study from r²SCAN's energies, in HSE06's gap of 3.8 eV, has (0/−1) not settled; (−1/−2) at 1.60 eV. That puts (−1/−2) 2.16 eV below HSE06's conduction-band bottom. That study's energy at a charge of −1 isn't plain r²SCAN's, whose self-interaction tends to spread a carrier. The trapped hole's energy is taken from its orbital, as calculated in the same structure without that carrier.", "At a charge of −2, it has 6 O at 2.18 to 2.28 Å, where Ge had 6 O at 1.87 to 1.92 Å. At a charge of −1, with one unpaired electron and 72% of the atoms' spin on one O, it has 6 O at 2.17 to 2.30 Å, where Ge had 6 O at 1.87 to 1.92 Å, and lies 0.3 Å off the site. At a charge of 0, with two unpaired electrons and 71% of the atoms' spin on two O, it has 6 O at 2.19 to 2.28 Å, where Ge had 6 O at 1.87 to 1.92 Å, and lies 0.3 Å off the site.", "The defect's own relaxation in DD-RSH-CAM gained 1.42 eV at 0, 0.73 eV at −1 and 0.19 eV at −2. With self-interaction taken out, the study in r²SCAN traps a hole 1.60 eV from the valence-band top, at a charge of −1. Methods can differ by half an eV or more on such a carrier, even on one structure.", "At a charge of −1 the defect can capture an electron from the conduction-band bottom, which frees 3.11 eV. The atoms then move, by 2.7 amu^½ Å in mass-weighted distance, and give 1.49 eV to phonons, so the emission peaks at 1.62 eV. That relaxation includes its change of −0.12 eV from the first supercell to the larger one in r²SCAN, since that cell changed the two charges' energies unequally. Of the first supercell's 1.61 eV, 0.36 eV is the correction for the cell's size, mostly for the ions' polarisation beyond it. The motion and its forces are only those within the cell. By the forces that set off that motion, the phonons' mean energy is 66 meV, and so the Huang–Rhys factor is 23. That makes the band 0.74 eV wide at half its height in the cold, and 0.80 eV at 300 K. The two states' parabolas cross 0.44 eV up, which is the classical barrier to capture without light. Any error in DD-RSH-CAM's gap passes into these energies. Stiff modes rule the phonons' mean energy, so the Huang–Rhys factor is a lower bound. This hybrid's light, as it's calculated here, wasn't checked against measurement.", "No run was made at a positive charge, since the search stops where PBEsol shows no level of the defect's own for more holes, so such a state isn't ruled out.", "The charge −1 is stable by only 0.04 eV, which is within this method's error, so it may not be stable at all. In our tests on oxides of Zn, Cd or main-group metals, DD-RSH-CAM's gap was usually wider than the measured one, in nine of them by 0.7 eV on average. So this gap may be too wide, and levels may lie nearer one edge or both than is given.", "The search can miss holes that are trapped on separate anions, and the hybrid was given a further start for them only where its notes say so, on one choice of atoms. So a state with several holes may lie lower than any here, by some tenths of an eV or more, which would move or add levels on the valence band's side."]}, "run_times": ["HSE06 single point, with a search for lower states, in our DFT code, 2 runs (96 atoms): 311 to 494 s each on 8 vCPUs (AMD EPYC, Intel Xeon).", "HSE06 relaxation, with a search for lower states, in our DFT code, 6 runs (96 atoms): 208 to 3,701 s each on 8 vCPUs (AMD EPYC, Intel Xeon).", "HSE06 band edges of the host in our DFT code (6 atoms): 5 s on 16 vCPUs (AMD EPYC).", "HSE06 relaxation of the host's own cell in our DFT code (6 atoms): 18 s on 8 vCPUs (AMD EPYC).", "HSE06 band edges of the host in our DFT code (6 atoms): 11 s on 8 vCPUs (AMD EPYC).", "DD-RSH-CAM single point, with a search for lower states, in our DFT code, 2 runs (96 atoms): 430 s each on 8 vCPUs (AMD EPYC, Intel Xeon).", "DD-RSH-CAM relaxation, with a search for lower states, in our DFT code, 6 runs (96 atoms): 293 to 4,979 s each on 8 vCPUs (AMD EPYC, Intel Xeon).", "DD-RSH-CAM band edges of the host in our DFT code (6 atoms): 8 s on 16 vCPUs (AMD EPYC).", "DD-RSH-CAM relaxation of the host's own cell in our DFT code (6 atoms): 23 s on 8 vCPUs (AMD EPYC).", "DD-RSH-CAM band edges of the host in our DFT code (6 atoms): 26 s on 8 vCPUs (AMD EPYC).", "HSE06 single point of a reference in our DFT code, 2 runs (1 to 2 atoms): 17 to 20 s each on 8 vCPUs (AMD EPYC).", "r²SCAN single point, with a search for lower states, in our DFT code, 3 runs (96 atoms): 48 to 92 s each on 8 vCPUs (AMD EPYC, Intel Xeon).", "r²SCAN single point of a reference in our DFT code, 2 runs (1 to 2 atoms): 3 to 4 s each on 8 vCPUs (AMD EPYC)."]}